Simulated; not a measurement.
{"series": "Core levels after adsorption of HfI4 on hydroxylated crystalline oxides", "what_changes": "the oxide", "about": "These values are gathered from the members' own records, and the series may have further members that aren't given here. A pair of members is compared in the methods that have both. The methods disagree on it if two put it in opposite orders, each by more than any stated margin, and it's otherwise too close to tell if one is within that margin. Signs are counted likewise. A percentage is null where the mean size is within the margin. Agreement between methods doesn't show that they're right.", "quantities": [{"quantity": "Hf 4f7/2 binding energy from the clean face's vacuum level, in eV", "methods_and_checks": ["Plane-wave PAW DFT in VASP 6.6.1, as the difference of total energies with and without a core hole, corrected on a surface for the hole's periodic images. Each functional takes the same structure, which r²SCAN+rVV10 in our DFT code relaxed, mostly from a learned potential's proposal. Each element's binding energies are tied to one measured line, so the functionals' agreement on their size shows little, and it's their changes between members that test them. The runs have a frozen core, and on our test molecules r²SCAN's 2p shifts of Al, Si, P and S were on average 6 to 7% larger than all-electron PySCF's, by up to 0.6 eV, and some metals' were off by as large a share or more. A small shift whose initial- and final-state parts nearly cancel can be off by a larger one. A member with unlike atoms of an element gives the sort that its note names. Unless the quantity names an element, that atom can be of another element from one member to the next, as the one that binds comes first. Outside metals each face has its own zero, its vacuum level, so a change of binding energy between faces includes that of their potentials, and spectra wouldn't show it as it stands. Members can differ in their site and coverage, and their own records have the known errors."], "members": [{"member": "hydroxylated α-Al₂O₃(0001), with 15.3 bridging OH per nm²", "note": "4f7/2 of Hf in HfI4, bonded to 4 I, and to 3 O of the surface; its sort is unchecked against measurements", "r²SCAN": 21.23, "HSE06": 21.25, "PBEsol": 20.87}, {"member": "α-cristobalite SiO₂(101) with 4.9 single silanols per nm²", "note": "4f7/2 of Hf in HfI4, bonded to 4 I, and to O of the surface; its sort is unchecked against measurements", "r²SCAN": 22.72, "HSE06": 22.78, "PBEsol": 22.35}, {"member": "hydroxylated anatase TiO₂(001), with 4.7 terminal OH per nm²", "note": "4f7/2 of Hf in HfI4, bonded to 4 I, and to 2 O of the surface; its sort is unchecked against measurements", "r²SCAN": 22.38, "HSE06": 22.46, "PBEsol": 21.95}, {"member": "hydroxylated monoclinic ZrO₂(-111), with 4.5 bridging OH per nm²", "note": "4f7/2 of Hf in HfI4, bonded to 4 I, and to 2 O of the surface; its sort is unchecked against measurements", "r²SCAN": 21.32, "HSE06": 21.36, "PBEsol": 20.97}, {"member": "hydroxylated monoclinic HfO₂(-111), with 2.3 terminal OH and 2.3 bridging OH per nm²", "note": "4f7/2 of Hf in HfI4, bonded to 4 I, and to O of the surface; its sort is unchecked against measurements", "r²SCAN": 22.11, "HSE06": 22.17, "PBEsol": 21.74}], "agreement": {"margin": 0.1, "all methods": {"on_each_member's_sign": {"agree": 5, "disagree": 0}, "on_each_pair's_order": {"agree": 9, "disagree": 0, "too_close_to_tell": 1}}, "HSE06 against r²SCAN": {"on_each_member's_sign": {"agree": 5, "disagree": 0}, "on_each_pair's_order": {"agree": 9, "disagree": 0, "too_close_to_tell": 1}, "mean_difference": 0.052, "mean_absolute_difference_as_percent_of_the_mean_size": 0.2, "mean_absolute_difference_in_changes_between_members_as_percent_of_their_mean_size": 3.5}, "PBEsol against r²SCAN": {"on_each_member's_sign": {"agree": 5, "disagree": 0}, "on_each_pair's_order": {"agree": 9, "disagree": 0, "too_close_to_tell": 1}, "mean_difference": -0.376, "mean_absolute_difference_as_percent_of_the_mean_size": 1.7, "mean_absolute_difference_in_changes_between_members_as_percent_of_their_mean_size": 4.2}}}, {"quantity": "shift from free HfI4's Hf bonded to 4 I, in eV", "methods_and_checks": ["Plane-wave PAW DFT in VASP 6.6.1, as the difference of total energies with and without a core hole, corrected on a surface for the hole's periodic images. Each functional takes the same structure, which r²SCAN+rVV10 in our DFT code relaxed, mostly from a learned potential's proposal. Each element's binding energies are tied to one measured line, so the functionals' agreement on their size shows little, and it's their changes between members that test them. The runs have a frozen core, and on our test molecules r²SCAN's 2p shifts of Al, Si, P and S were on average 6 to 7% larger than all-electron PySCF's, by up to 0.6 eV, and some metals' were off by as large a share or more. A small shift whose initial- and final-state parts nearly cancel can be off by a larger one. A member with unlike atoms of an element gives the sort that its note names. Unless the quantity names an element, that atom can be of another element from one member to the next, as the one that binds comes first. Outside metals each face has its own zero, its vacuum level, so a change of binding energy between faces includes that of their potentials, and spectra wouldn't show it as it stands. Members can differ in their site and coverage, and their own records have the known errors."], "members": [{"member": "hydroxylated α-Al₂O₃(0001), with 15.3 bridging OH per nm²", "note": "4f7/2 of Hf in HfI4, bonded to 4 I, and to 3 O of the surface; counted from free HfI4's Hf bonded to 4 I; its sort is unchecked against measurements", "r²SCAN": -2.06, "HSE06": -2.08, "PBEsol": -2.09}, {"member": "α-cristobalite SiO₂(101) with 4.9 single silanols per nm²", "note": "4f7/2 of Hf in HfI4, bonded to 4 I, and to O of the surface; counted from free HfI4's Hf bonded to 4 I; its sort is unchecked against measurements", "r²SCAN": -0.57, "HSE06": -0.56, "PBEsol": -0.6}, {"member": "hydroxylated anatase TiO₂(001), with 4.7 terminal OH per nm²", "note": "4f7/2 of Hf in HfI4, bonded to 4 I, and to 2 O of the surface; counted from free HfI4's Hf bonded to 4 I; its sort is unchecked against measurements", "r²SCAN": -0.92, "HSE06": -0.87, "PBEsol": -1.0}, {"member": "hydroxylated monoclinic ZrO₂(-111), with 4.5 bridging OH per nm²", "note": "4f7/2 of Hf in HfI4, bonded to 4 I, and to 2 O of the surface; counted from free HfI4's Hf bonded to 4 I; its sort is unchecked against measurements", "r²SCAN": -1.97, "HSE06": -1.97, "PBEsol": -1.99}, {"member": "hydroxylated monoclinic HfO₂(-111), with 2.3 terminal OH and 2.3 bridging OH per nm²", "note": "4f7/2 of Hf in HfI4, bonded to 4 I, and to O of the surface; counted from free HfI4's Hf bonded to 4 I; its sort is unchecked against measurements", "r²SCAN": -1.18, "HSE06": -1.17, "PBEsol": -1.21}], "agreement": {"margin": 0.1, "all methods": {"on_each_member's_sign": {"agree": 5, "disagree": 0}, "on_each_pair's_order": {"agree": 9, "disagree": 0, "too_close_to_tell": 1}}, "HSE06 against r²SCAN": {"on_each_member's_sign": {"agree": 5, "disagree": 0}, "on_each_pair's_order": {"agree": 9, "disagree": 0, "too_close_to_tell": 1}, "mean_difference": 0.01, "mean_absolute_difference_as_percent_of_the_mean_size": 1.3, "mean_absolute_difference_in_changes_between_members_as_percent_of_their_mean_size": 3.7}, "PBEsol against r²SCAN": {"on_each_member's_sign": {"agree": 5, "disagree": 0}, "on_each_pair's_order": {"agree": 9, "disagree": 0, "too_close_to_tell": 1}, "mean_difference": -0.038, "mean_absolute_difference_as_percent_of_the_mean_size": 2.8, "mean_absolute_difference_in_changes_between_members_as_percent_of_their_mean_size": 3.0}}}, {"quantity": "I 3d5/2 binding energy from the clean face's vacuum level, in eV", "methods_and_checks": ["Plane-wave PAW DFT in VASP 6.6.1, as the difference of total energies with and without a core hole, corrected on a surface for the hole's periodic images. Each functional takes the same structure, which r²SCAN+rVV10 in our DFT code relaxed, mostly from a learned potential's proposal. Each element's binding energies are tied to one measured line, so the functionals' agreement on their size shows little, and it's their changes between members that test them. The runs have a frozen core, and on our test molecules r²SCAN's 2p shifts of Al, Si, P and S were on average 6 to 7% larger than all-electron PySCF's, by up to 0.6 eV, and some metals' were off by as large a share or more. A small shift whose initial- and final-state parts nearly cancel can be off by a larger one. A member with unlike atoms of an element gives the sort that its note names. Unless the quantity names an element, that atom can be of another element from one member to the next, as the one that binds comes first. Outside metals each face has its own zero, its vacuum level, so a change of binding energy between faces includes that of their potentials, and spectra wouldn't show it as it stands. Members can differ in their site and coverage, and their own records have the known errors."], "members": [{"member": "hydroxylated α-Al₂O₃(0001), with 15.3 bridging OH per nm²", "note": "3d5/2 of I in HfI4, bonded to Hf; its sort is unchecked against measurements", "r²SCAN": 622.84, "HSE06": 622.84, "PBEsol": 622.97}, {"member": "α-cristobalite SiO₂(101) with 4.9 single silanols per nm²", "note": "3d5/2 of I in HfI4, bonded to Hf; its sort is unchecked against measurements", "r²SCAN": 625.23, "HSE06": 625.26, "PBEsol": 625.25}, {"member": "hydroxylated anatase TiO₂(001), with 4.7 terminal OH per nm²", "note": "3d5/2 of I in HfI4, bonded to Hf, and to Ti of the surface; its sort is unchecked against measurements", "r²SCAN": 624.73, "HSE06": 624.82, "PBEsol": 624.74}, {"member": "hydroxylated monoclinic ZrO₂(-111), with 4.5 bridging OH per nm²", "note": "3d5/2 of I in HfI4, bonded to Hf, and to Zr of the surface; its sort is unchecked against measurements", "r²SCAN": 623.98, "HSE06": 624.02, "PBEsol": 624.06}, {"member": "hydroxylated monoclinic HfO₂(-111), with 2.3 terminal OH and 2.3 bridging OH per nm²", "note": "3d5/2 of I in HfI4, bonded to Hf, and to Hf of the surface; its sort is unchecked against measurements", "r²SCAN": 624.72, "HSE06": 624.78, "PBEsol": 624.75}], "agreement": {"margin": 0.1, "all methods": {"on_each_member's_sign": {"agree": 5, "disagree": 0}, "on_each_pair's_order": {"agree": 9, "disagree": 0, "too_close_to_tell": 1}}, "HSE06 against r²SCAN": {"on_each_member's_sign": {"agree": 5, "disagree": 0}, "on_each_pair's_order": {"agree": 9, "disagree": 0, "too_close_to_tell": 1}, "mean_difference": 0.044, "mean_absolute_difference_as_percent_of_the_mean_size": 0.0, "mean_absolute_difference_in_changes_between_members_as_percent_of_their_mean_size": 3.8}, "PBEsol against r²SCAN": {"on_each_member's_sign": {"agree": 5, "disagree": 0}, "on_each_pair's_order": {"agree": 9, "disagree": 0, "too_close_to_tell": 1}, "mean_difference": 0.054, "mean_absolute_difference_as_percent_of_the_mean_size": 0.0, "mean_absolute_difference_in_changes_between_members_as_percent_of_their_mean_size": 5.4}}}, {"quantity": "shift from free HfI4's I bonded to Hf, in eV", "methods_and_checks": ["Plane-wave PAW DFT in VASP 6.6.1, as the difference of total energies with and without a core hole, corrected on a surface for the hole's periodic images. Each functional takes the same structure, which r²SCAN+rVV10 in our DFT code relaxed, mostly from a learned potential's proposal. Each element's binding energies are tied to one measured line, so the functionals' agreement on their size shows little, and it's their changes between members that test them. The runs have a frozen core, and on our test molecules r²SCAN's 2p shifts of Al, Si, P and S were on average 6 to 7% larger than all-electron PySCF's, by up to 0.6 eV, and some metals' were off by as large a share or more. A small shift whose initial- and final-state parts nearly cancel can be off by a larger one. A member with unlike atoms of an element gives the sort that its note names. Unless the quantity names an element, that atom can be of another element from one member to the next, as the one that binds comes first. Outside metals each face has its own zero, its vacuum level, so a change of binding energy between faces includes that of their potentials, and spectra wouldn't show it as it stands. Members can differ in their site and coverage, and their own records have the known errors."], "members": [{"member": "hydroxylated α-Al₂O₃(0001), with 15.3 bridging OH per nm²", "note": "3d5/2 of I in HfI4, bonded to Hf; counted from free HfI4's I bonded to Hf; its sort is unchecked against measurements", "r²SCAN": -3.45, "HSE06": -3.5, "PBEsol": -3.35}, {"member": "α-cristobalite SiO₂(101) with 4.9 single silanols per nm²", "note": "3d5/2 of I in HfI4, bonded to Hf; counted from free HfI4's I bonded to Hf; its sort is unchecked against measurements", "r²SCAN": -1.06, "HSE06": -1.08, "PBEsol": -1.07}, {"member": "hydroxylated anatase TiO₂(001), with 4.7 terminal OH per nm²", "note": "3d5/2 of I in HfI4, bonded to Hf, and to Ti of the surface; counted from free HfI4's I bonded to Hf; its sort is unchecked against measurements", "r²SCAN": -1.57, "HSE06": -1.52, "PBEsol": -1.58}, {"member": "hydroxylated monoclinic ZrO₂(-111), with 4.5 bridging OH per nm²", "note": "3d5/2 of I in HfI4, bonded to Hf, and to Zr of the surface; counted from free HfI4's I bonded to Hf; its sort is unchecked against measurements", "r²SCAN": -2.32, "HSE06": -2.32, "PBEsol": -2.26}, {"member": "hydroxylated monoclinic HfO₂(-111), with 2.3 terminal OH and 2.3 bridging OH per nm²", "note": "3d5/2 of I in HfI4, bonded to Hf, and to Hf of the surface; counted from free HfI4's I bonded to Hf; its sort is unchecked against measurements", "r²SCAN": -1.58, "HSE06": -1.57, "PBEsol": -1.57}], "agreement": {"margin": 0.1, "all methods": {"on_each_member's_sign": {"agree": 5, "disagree": 0}, "on_each_pair's_order": {"agree": 9, "disagree": 0, "too_close_to_tell": 1}}, "HSE06 against r²SCAN": {"on_each_member's_sign": {"agree": 5, "disagree": 0}, "on_each_pair's_order": {"agree": 9, "disagree": 0, "too_close_to_tell": 1}, "mean_difference": -0.002, "mean_absolute_difference_as_percent_of_the_mean_size": 1.3, "mean_absolute_difference_in_changes_between_members_as_percent_of_their_mean_size": 4.2}, "PBEsol against r²SCAN": {"on_each_member's_sign": {"agree": 5, "disagree": 0}, "on_each_pair's_order": {"agree": 9, "disagree": 0, "too_close_to_tell": 1}, "mean_difference": 0.03, "mean_absolute_difference_as_percent_of_the_mean_size": 1.9, "mean_absolute_difference_in_changes_between_members_as_percent_of_their_mean_size": 5.2}}}, {"quantity": "shift from the substrate's own line, of a surface atom that the species has changed, in eV", "methods_and_checks": ["Plane-wave PAW DFT in VASP 6.6.1, as the difference of total energies with and without a core hole, corrected on a surface for the hole's periodic images. Each functional takes the same structure, which r²SCAN+rVV10 in our DFT code relaxed, mostly from a learned potential's proposal. Each element's binding energies are tied to one measured line, so the functionals' agreement on their size shows little, and it's their changes between members that test them. The runs have a frozen core, and on our test molecules r²SCAN's 2p shifts of Al, Si, P and S were on average 6 to 7% larger than all-electron PySCF's, by up to 0.6 eV, and some metals' were off by as large a share or more. A small shift whose initial- and final-state parts nearly cancel can be off by a larger one. A member with unlike atoms of an element gives the sort that its note names. Unless the quantity names an element, that atom can be of another element from one member to the next, as the one that binds comes first. Outside metals each face has its own zero, its vacuum level, so a change of binding energy between faces includes that of their potentials, and spectra wouldn't show it as it stands. Members can differ in their site and coverage, and their own records have the known errors."], "members": [{"member": "hydroxylated α-Al₂O₃(0001), with 15.3 bridging OH per nm²", "note": "1s of surface O bonded to H and 2 Al, and to Hf of the species; its sort is unchecked against measurements", "r²SCAN": 1.91, "HSE06": 1.94, "PBEsol": 1.77}, {"member": "α-cristobalite SiO₂(101) with 4.9 single silanols per nm²", "note": "1s of surface O bonded to H and Si, and to Hf of the species; its sort is unchecked against measurements", "r²SCAN": 1.15, "HSE06": 1.19, "PBEsol": 1.06}, {"member": "hydroxylated anatase TiO₂(001), with 4.7 terminal OH per nm²", "note": "2p3/2 of surface Ti bonded to 5 O, and to I of the species; its own record has a doubt; its sort is unchecked against measurements. Its energy was slow to settle, probably as electrons drifted into a level that the hole pulls down, so every functional's value may include some or all of that transfer.", "HSE06": -0.46, "PBEsol": -0.38}, {"member": "hydroxylated monoclinic ZrO₂(-111), with 4.5 bridging OH per nm²", "note": "3d5/2 of surface Zr bonded to 6 O, and to I of the species; its sort is unchecked against measurements", "r²SCAN": 0.07, "HSE06": 0.09, "PBEsol": 0.07}, {"member": "hydroxylated monoclinic HfO₂(-111), with 2.3 terminal OH and 2.3 bridging OH per nm²", "note": "4f7/2 of surface Hf bonded to 6 O, and to I of the species; its sort is unchecked against measurements", "r²SCAN": 0.17, "HSE06": 0.2, "PBEsol": 0.15}]}]}